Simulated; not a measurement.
{"formula": "Na3MoO4Cl", "space_group": "P4/nmm", "property": "an insulator's gap by self-consistent GW, the same whatever the starting functional", "method": {"name": "QSGW, starting from the crystal as relaxed in r²SCAN", "program": "VASP 6.6.1; our DFT code", "as_run": ["QSGW, by VASP on top of our DFT code's G₀W₀, on the structure that r²SCAN relaxed in our DFT code, without spin–orbit coupling or phonons. Starting from HSE06, the levels and orbitals are iterated in both G and the screening."], "by_quantity": ["band gap, least direct gap: QSGW"], "in_general": "Quasiparticle self-consistent GW iterates the levels and orbitals until they reproduce themselves, so it doesn't depend on the starting functional. Its screening lacks the attraction between electrons and holes and is too weak, so its gaps were 0.55 eV wider than measured ones on average over 154 crystals (Großmann and colleagues, 2025). Spin–orbit coupling and phonons, which both narrow gaps, are left out. Our DFT code calculates the first step and VASP the further cycles. Our own scripts extrapolate the first step in plane waves and k-points, add the cycles' change, corrected for their coarse mesh, and interpolate onto denser bands."}, "notes": ["QSGW, by VASP on top of our DFT code's G₀W₀, on the structure that r²SCAN relaxed in our DFT code, without spin–orbit coupling or phonons. Starting from HSE06, the levels and orbitals are iterated in both G and the screening."], "structure": {"origin_choice": 2, "cell": {"a": 7.456, "c": 5.304}, "sites": [["Na", "2c", 0.25, 0.25, 0.3566], ["Na", "4d", 0, 0, 0], ["Mo", "2b", 0.75, 0.25, 0.5], ["O", "8i", 0.25, 0.5602, 0.299], ["Cl", "2c", 0.25, 0.25, 0.8415]], "relaxed_in": "r²SCAN", "starting_structure": "a measured one from the Crystallography Open Database"}, "values": {"band_gap_by_QSGW_in_eV": 8.8, "least_direct_gap_by_QSGW_in_eV": 8.82}, "notes_on_the_results": {"notes": ["Band gap by QSGW: 8.80 eV, indirect, from A to Γ. The least direct gap is 8.82 eV, at Γ. Other k-points, in another valley or along a flat band, lie so near an edge in energy that whether the gap is direct is too close to tell. Taken at face value, the valence band is about as high at Z as at A.", "Between the two edge states HSE06 gives a gap of 5.96 eV, one step of GW from it gives 7.86 and QSGW gives 8.80."], "on_the_method": {"caveats": ["The numerical error is about ±0.13 eV, its largest part from the cycles' k-mesh."], "uncertainty_of_the_calculation": {"band gap": "0.13 eV"}}}, "run_times": {"this_calculation": ["Our DFT code, G₀W₀@HSE06 quasiparticle energies with their ground state (18 atoms, 8 k-points, 742 bands, 100 eV screening cutoff): 64 s on 4 vCPUs (AMD EPYC).", "Our DFT code, G₀W₀@HSE06 quasiparticle energies with their ground state (18 atoms, 16 k-points, 742 bands, 100 eV screening cutoff): 60 s on 16 vCPUs (AMD EPYC).", "Our DFT code, G₀W₀@r²SCAN quasiparticle energies with their ground state, 3 runs (18 atoms, 2 k-points): from 10 s (742 bands, 100 eV screening cutoff) to 37 s (1,491 bands, 165 eV screening cutoff) on 4 vCPUs (AMD EPYC), summing to 66 s.", "Our DFT code, G₀W₀@r²SCAN quasiparticle energies with their ground state (18 atoms, 2 k-points, 2,879 bands, 260 eV screening cutoff): 48 s on 16 vCPUs (Intel Xeon).", "Our DFT code, r²SCAN single point with band energies (18 atoms, 45 k-points, bands at 2 k-points): 6 s on 4 vCPUs (AMD EPYC)."]}}